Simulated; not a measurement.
{"series": "A free film of HfO2, 6 layers of cations thick, with 4 in each, at its crystal's own lattice, doped with 1 × (2 Lu for Hf and 1 O vacancy) in the cell", "what_changes": "the phase and its face", "about": "These values are gathered from the members' own records, and the series may have further members that aren't given here. A pair of members is compared in the methods that have both. The methods disagree on it if two put it in opposite orders, each by more than any stated margin, and it's otherwise too close to tell if one is within that margin. Signs are counted likewise. A percentage is null where the mean size is within the margin. Agreement between methods doesn't show that they're right.", "quantities": [{"quantity": "the segregation energy from the middle to the top layer, in eV for each atom of the first-named dopant", "methods_and_checks": ["Single points, in VASP unless another code is named, on r²SCAN+rVV10 structures that the learned potential PET-MAD searched, at 0 K with static nuclei. One-shot HSE06 is HSE06's energy and levels on r²SCAN+rVV10's orbitals, without self-consistency. Each member is in the lowest form that was found to keep its phase and its dopants' depth, and their sites in those needn't be alike. r²SCAN+rVV10's segregation energies, against 4 estimated from annealed surfaces (Y in ZrO2 and Al2O3, Ca in MgO and Mg in Al2O3): 143% off on average (our mark is 50%), and 3 are too large in size; 4 of 4 have the right sign. This missed our marks. Their trends across dopants, and the solution energies, are unchecked. A search with twice the effort, from another seed, found a lower form, by over 0.05 eV a cell, in 3 of 35 of the dopants' depths that keep their phase. The largest gain was 1.05 eV a cell, or 70% of their mean solution energy."], "members": [{"member": "monoclinic (P2₁/c), (-111)", "note": "Its record lists doubts. With the dopants in the second layer, the O vacancy has ended at or partly at the top face, so the values there include its own segregation.", "r²SCAN+rVV10": -0.997, "r²SCAN": -0.918, "PBEsol": -0.86, "LDA": -0.943, "one-shot HSE06": -0.875}, {"member": "monoclinic (P2₁/c), (001)", "note": "Its record lists doubts. With the dopants in the second layer, the O vacancy has ended at or partly at the top face, so the values there include its own segregation.", "r²SCAN+rVV10": -0.928, "r²SCAN": -0.82, "PBEsol": -0.847, "LDA": -1.031, "one-shot HSE06": -0.745}, {"member": "polar orthorhombic (Pca2₁), (001), with 2 × (OH⁻ added on the polarisation's positive face and H⁺ added on its negative one)", "note": "Its record lists doubts. With the dopants in the middle, the bonds of a face's layer change by 0.49 Å, though the film passes our mark, so the values that count from it include that rearrangement. Its top is the polarisation's negative face.", "r²SCAN+rVV10": -0.206, "r²SCAN": -0.138, "PBEsol": -0.127, "LDA": -0.209, "one-shot HSE06": -0.112}, {"member": "polar orthorhombic (Pca2₁), (100)", "note": "Its record lists doubts. With the dopants in the middle, the bonds of a face's layer change by 0.35 Å, though the film passes our mark, so the values that count from it include that rearrangement.", "r²SCAN+rVV10": -0.465, "r²SCAN": -0.405, "PBEsol": -0.4, "LDA": -0.496, "one-shot HSE06": -0.378}, {"member": "tetragonal (P4₂/nmc), (101)", "note": "The film leaves its phase with the dopants in the middle, so no value here counts from that. The undoped film may have such a lower form too, whether or not its own record has found one, so this doesn't show that the dopants cause it."}], "agreement": {"margin": 0.03, "all methods": {"on_each_member's_sign": {"agree": 4, "disagree": 0}, "on_each_pair's_order": {"agree": 5, "disagree": 1}}, "r²SCAN against r²SCAN+rVV10": {"on_each_member's_sign": {"agree": 4, "disagree": 0}, "on_each_pair's_order": {"agree": 6, "disagree": 0}, "mean_difference": 0.0788, "mean_absolute_difference_as_percent_of_the_mean_size": 12.1, "mean_absolute_difference_in_changes_between_members_as_percent_of_their_mean_size": 5.5}, "PBEsol against r²SCAN+rVV10": {"on_each_member's_sign": {"agree": 4, "disagree": 0}, "on_each_pair's_order": {"agree": 5, "disagree": 0, "too_close_to_tell": 1}, "mean_difference": 0.0905, "mean_absolute_difference_as_percent_of_the_mean_size": 13.9, "mean_absolute_difference_in_changes_between_members_as_percent_of_their_mean_size": 7.7}, "LDA against r²SCAN+rVV10": {"on_each_member's_sign": {"agree": 4, "disagree": 0}, "on_each_pair's_order": {"agree": 5, "disagree": 1}, "mean_difference": -0.0207, "mean_absolute_difference_as_percent_of_the_mean_size": 7.4, "mean_absolute_difference_in_changes_between_members_as_percent_of_their_mean_size": 17.6}, "one-shot HSE06 against r²SCAN+rVV10": {"on_each_member's_sign": {"agree": 4, "disagree": 0}, "on_each_pair's_order": {"agree": 6, "disagree": 0}, "mean_difference": 0.122, "mean_absolute_difference_as_percent_of_the_mean_size": 18.7, "mean_absolute_difference_in_changes_between_members_as_percent_of_their_mean_size": 11.1}}}, {"quantity": "the segregation energy from the middle to the second layer, in eV for each atom of the first-named dopant", "methods_and_checks": ["Single points, in VASP unless another code is named, on r²SCAN+rVV10 structures that the learned potential PET-MAD searched, at 0 K with static nuclei. One-shot HSE06 is HSE06's energy and levels on r²SCAN+rVV10's orbitals, without self-consistency. Each member is in the lowest form that was found to keep its phase and its dopants' depth, and their sites in those needn't be alike. r²SCAN+rVV10's segregation energies, against 4 estimated from annealed surfaces (Y in ZrO2 and Al2O3, Ca in MgO and Mg in Al2O3): 143% off on average (our mark is 50%), and 3 are too large in size; 4 of 4 have the right sign. This missed our marks. Their trends across dopants, and the solution energies, are unchecked. A search with twice the effort, from another seed, found a lower form, by over 0.05 eV a cell, in 3 of 35 of the dopants' depths that keep their phase. The largest gain was 1.05 eV a cell, or 70% of their mean solution energy."], "members": [{"member": "monoclinic (P2₁/c), (-111)", "note": "Its record lists doubts. With the dopants in the second layer, the O vacancy has ended at or partly at the top face, so the values there include its own segregation.", "r²SCAN+rVV10": -0.568, "r²SCAN": -0.493, "PBEsol": -0.483, "LDA": -0.606, "one-shot HSE06": -0.464}, {"member": "monoclinic (P2₁/c), (001)", "note": "Its record lists doubts. With the dopants in the second layer, the O vacancy has ended at or partly at the top face, so the values there include its own segregation.", "r²SCAN+rVV10": -0.782, "r²SCAN": -0.774, "PBEsol": -0.773, "LDA": -0.767, "one-shot HSE06": -0.806}, {"member": "polar orthorhombic (Pca2₁), (100)", "note": "Its record lists doubts. With the dopants in the middle, the bonds of a face's layer change by 0.35 Å, though the film passes our mark, so the values that count from it include that rearrangement.", "r²SCAN+rVV10": -0.408, "r²SCAN": -0.422, "PBEsol": -0.446, "LDA": -0.411, "one-shot HSE06": -0.477}, {"member": "tetragonal (P4₂/nmc), (101)", "note": "The film leaves its phase with the dopants in the middle, so no value here counts from that. The undoped film may have such a lower form too, whether or not its own record has found one, so this doesn't show that the dopants cause it."}], "agreement": {"margin": 0.03, "all methods": {"on_each_member's_sign": {"agree": 3, "disagree": 0}, "on_each_pair's_order": {"agree": 2, "disagree": 0, "too_close_to_tell": 1}}, "r²SCAN against r²SCAN+rVV10": {"on_each_member's_sign": {"agree": 3, "disagree": 0}, "on_each_pair's_order": {"agree": 3, "disagree": 0}, "mean_difference": 0.023, "mean_absolute_difference_as_percent_of_the_mean_size": 5.5, "mean_absolute_difference_in_changes_between_members_as_percent_of_their_mean_size": 23.8}, "PBEsol against r²SCAN+rVV10": {"on_each_member's_sign": {"agree": 3, "disagree": 0}, "on_each_pair's_order": {"agree": 3, "disagree": 0}, "mean_difference": 0.0187, "mean_absolute_difference_as_percent_of_the_mean_size": 7.5, "mean_absolute_difference_in_changes_between_members_as_percent_of_their_mean_size": 32.9}, "LDA against r²SCAN+rVV10": {"on_each_member's_sign": {"agree": 3, "disagree": 0}, "on_each_pair's_order": {"agree": 3, "disagree": 0}, "mean_difference": -0.00867, "mean_absolute_difference_as_percent_of_the_mean_size": 3.2, "mean_absolute_difference_in_changes_between_members_as_percent_of_their_mean_size": 14.2}, "one-shot HSE06 against r²SCAN+rVV10": {"on_each_member's_sign": {"agree": 3, "disagree": 0}, "on_each_pair's_order": {"agree": 2, "disagree": 0, "too_close_to_tell": 1}, "mean_difference": 0.00367, "mean_absolute_difference_as_percent_of_the_mean_size": 11.2, "mean_absolute_difference_in_changes_between_members_as_percent_of_their_mean_size": 46.3}}}, {"quantity": "the segregation energy from the second to the top layer, in eV for each atom of the first-named dopant", "methods_and_checks": ["Single points, in VASP unless another code is named, on r²SCAN+rVV10 structures that the learned potential PET-MAD searched, at 0 K with static nuclei. One-shot HSE06 is HSE06's energy and levels on r²SCAN+rVV10's orbitals, without self-consistency. Each member is in the lowest form that was found to keep its phase and its dopants' depth, and their sites in those needn't be alike. r²SCAN+rVV10's segregation energies, against 4 estimated from annealed surfaces (Y in ZrO2 and Al2O3, Ca in MgO and Mg in Al2O3): 143% off on average (our mark is 50%), and 3 are too large in size; 4 of 4 have the right sign. This missed our marks. Their trends across dopants, and the solution energies, are unchecked. A search with twice the effort, from another seed, found a lower form, by over 0.05 eV a cell, in 3 of 35 of the dopants' depths that keep their phase. The largest gain was 1.05 eV a cell, or 70% of their mean solution energy."], "members": [{"member": "monoclinic (P2₁/c), (-111)", "note": "Its record lists doubts. With the dopants in the second layer, the O vacancy has ended at or partly at the top face, so the values there include its own segregation.", "r²SCAN+rVV10": -0.429, "r²SCAN": -0.426, "PBEsol": -0.377, "LDA": -0.336, "one-shot HSE06": -0.411}, {"member": "monoclinic (P2₁/c), (001)", "note": "Its record lists doubts. With the dopants in the second layer, the O vacancy has ended at or partly at the top face, so the values there include its own segregation.", "r²SCAN+rVV10": -0.145, "r²SCAN": -0.046, "PBEsol": -0.074, "LDA": -0.264, "one-shot HSE06": 0.061}, {"member": "polar orthorhombic (Pca2₁), (100)", "note": "Its record lists doubts. With the dopants in the middle, the bonds of a face's layer change by 0.35 Å, though the film passes our mark, so the values that count from it include that rearrangement.", "r²SCAN+rVV10": -0.057, "r²SCAN": 0.017, "PBEsol": 0.045, "LDA": -0.085, "one-shot HSE06": 0.099}, {"member": "tetragonal (P4₂/nmc), (101)", "note": "The film leaves its phase with the dopants in the middle, so no value here counts from that. The undoped film may have such a lower form too, whether or not its own record has found one, so this doesn't show that the dopants cause it.", "r²SCAN+rVV10": -0.024, "r²SCAN": -0.014, "PBEsol": 0.032, "LDA": 0.058, "one-shot HSE06": -0.009}], "agreement": {"margin": 0.03, "all methods": {"on_each_member's_sign": {"agree": 1, "disagree": 2, "too_close_to_tell": 1}, "on_each_pair's_order": {"agree": 4, "disagree": 2}}, "r²SCAN against r²SCAN+rVV10": {"on_each_member's_sign": {"agree": 2, "disagree": 0, "too_close_to_tell": 2}, "on_each_pair's_order": {"agree": 5, "disagree": 1}, "mean_difference": 0.0465, "mean_absolute_difference_as_percent_of_the_mean_size": 28.4, "mean_absolute_difference_in_changes_between_members_as_percent_of_their_mean_size": 27.0}, "PBEsol against r²SCAN+rVV10": {"on_each_member's_sign": {"agree": 2, "disagree": 1, "too_close_to_tell": 1}, "on_each_pair's_order": {"agree": 5, "disagree": 0, "too_close_to_tell": 1}, "mean_difference": 0.0702, "mean_absolute_difference_as_percent_of_the_mean_size": 42.9, "mean_absolute_difference_in_changes_between_members_as_percent_of_their_mean_size": 12.7}, "LDA against r²SCAN+rVV10": {"on_each_member's_sign": {"agree": 3, "disagree": 0, "too_close_to_tell": 1}, "on_each_pair's_order": {"agree": 6, "disagree": 0}, "mean_difference": 0.007, "mean_absolute_difference_as_percent_of_the_mean_size": 49.2, "mean_absolute_difference_in_changes_between_members_as_percent_of_their_mean_size": 57.3}, "one-shot HSE06 against r²SCAN+rVV10": {"on_each_member's_sign": {"agree": 1, "disagree": 2, "too_close_to_tell": 1}, "on_each_pair's_order": {"agree": 4, "disagree": 2}, "mean_difference": 0.0988, "mean_absolute_difference_as_percent_of_the_mean_size": 60.3, "mean_absolute_difference_in_changes_between_members_as_percent_of_their_mean_size": 54.6}}}, {"quantity": "the solution energy in the middle, against the dopants' and the host's own compounds, in eV for each atom of the first-named dopant", "methods_and_checks": ["Single points, in VASP unless another code is named, on r²SCAN+rVV10 structures that the learned potential PET-MAD searched, at 0 K with static nuclei. One-shot HSE06 is HSE06's energy and levels on r²SCAN+rVV10's orbitals, without self-consistency. Each member is in the lowest form that was found to keep its phase and its dopants' depth, and their sites in those needn't be alike. r²SCAN+rVV10's segregation energies, against 4 estimated from annealed surfaces (Y in ZrO2 and Al2O3, Ca in MgO and Mg in Al2O3): 143% off on average (our mark is 50%), and 3 are too large in size; 4 of 4 have the right sign. This missed our marks. Their trends across dopants, and the solution energies, are unchecked. A search with twice the effort, from another seed, found a lower form, by over 0.05 eV a cell, in 3 of 35 of the dopants' depths that keep their phase. The largest gain was 1.05 eV a cell, or 70% of their mean solution energy."], "members": [{"member": "monoclinic (P2₁/c), (-111)", "note": "Its record lists doubts. With the dopants in the second layer, the O vacancy has ended at or partly at the top face, so the values there include its own segregation.", "r²SCAN+rVV10": 0.8, "r²SCAN": 0.748, "PBEsol": 0.701, "LDA": 0.748, "one-shot HSE06": 0.689}, {"member": "monoclinic (P2₁/c), (001)", "note": "Its record lists doubts. With the dopants in the second layer, the O vacancy has ended at or partly at the top face, so the values there include its own segregation.", "r²SCAN+rVV10": 0.823, "r²SCAN": 0.804, "PBEsol": 0.743, "LDA": 0.755, "one-shot HSE06": 0.77}, {"member": "polar orthorhombic (Pca2₁), (001), with 2 × (OH⁻ added on the polarisation's positive face and H⁺ added on its negative one)", "note": "Its record lists doubts. With the dopants in the middle, the bonds of a face's layer change by 0.49 Å, though the film passes our mark, so the values that count from it include that rearrangement. Its top is the polarisation's negative face.", "r²SCAN+rVV10": -0.092, "r²SCAN": -0.136, "PBEsol": -0.155, "LDA": -0.131, "one-shot HSE06": -0.172}, {"member": "polar orthorhombic (Pca2₁), (100)", "note": "Its record lists doubts. With the dopants in the middle, the bonds of a face's layer change by 0.35 Å, though the film passes our mark, so the values that count from it include that rearrangement.", "r²SCAN+rVV10": 0.645, "r²SCAN": 0.634, "PBEsol": 0.55, "LDA": 0.501, "one-shot HSE06": 0.607}, {"member": "tetragonal (P4₂/nmc), (101)", "note": "The film leaves its phase with the dopants in the middle, so no value here counts from that. The undoped film may have such a lower form too, whether or not its own record has found one, so this doesn't show that the dopants cause it."}], "agreement": {"margin": 0.03, "all methods": {"on_each_member's_sign": {"agree": 4, "disagree": 0}, "on_each_pair's_order": {"agree": 5, "disagree": 0, "too_close_to_tell": 1}}, "r²SCAN against r²SCAN+rVV10": {"on_each_member's_sign": {"agree": 4, "disagree": 0}, "on_each_pair's_order": {"agree": 5, "disagree": 0, "too_close_to_tell": 1}, "mean_difference": -0.0315, "mean_absolute_difference_as_percent_of_the_mean_size": 5.3, "mean_absolute_difference_in_changes_between_members_as_percent_of_their_mean_size": 5.1}, "PBEsol against r²SCAN+rVV10": {"on_each_member's_sign": {"agree": 4, "disagree": 0}, "on_each_pair's_order": {"agree": 5, "disagree": 0, "too_close_to_tell": 1}, "mean_difference": -0.0843, "mean_absolute_difference_as_percent_of_the_mean_size": 14.3, "mean_absolute_difference_in_changes_between_members_as_percent_of_their_mean_size": 4.2}, "LDA against r²SCAN+rVV10": {"on_each_member's_sign": {"agree": 4, "disagree": 0}, "on_each_pair's_order": {"agree": 5, "disagree": 0, "too_close_to_tell": 1}, "mean_difference": -0.0758, "mean_absolute_difference_as_percent_of_the_mean_size": 12.8, "mean_absolute_difference_in_changes_between_members_as_percent_of_their_mean_size": 11.4}, "one-shot HSE06 against r²SCAN+rVV10": {"on_each_member's_sign": {"agree": 4, "disagree": 0}, "on_each_pair's_order": {"agree": 5, "disagree": 0, "too_close_to_tell": 1}, "mean_difference": -0.0705, "mean_absolute_difference_as_percent_of_the_mean_size": 11.9, "mean_absolute_difference_in_changes_between_members_as_percent_of_their_mean_size": 8.5}}}, {"quantity": "the solution energy in the top layer, against the dopants' and the host's own compounds, in eV for each atom of the first-named dopant", "methods_and_checks": ["Single points, in VASP unless another code is named, on r²SCAN+rVV10 structures that the learned potential PET-MAD searched, at 0 K with static nuclei. One-shot HSE06 is HSE06's energy and levels on r²SCAN+rVV10's orbitals, without self-consistency. Each member is in the lowest form that was found to keep its phase and its dopants' depth, and their sites in those needn't be alike. r²SCAN+rVV10's segregation energies, against 4 estimated from annealed surfaces (Y in ZrO2 and Al2O3, Ca in MgO and Mg in Al2O3): 143% off on average (our mark is 50%), and 3 are too large in size; 4 of 4 have the right sign. This missed our marks. Their trends across dopants, and the solution energies, are unchecked. A search with twice the effort, from another seed, found a lower form, by over 0.05 eV a cell, in 3 of 35 of the dopants' depths that keep their phase. The largest gain was 1.05 eV a cell, or 70% of their mean solution energy."], "members": [{"member": "monoclinic (P2₁/c), (-111)", "note": "Its record lists doubts. With the dopants in the second layer, the O vacancy has ended at or partly at the top face, so the values there include its own segregation.", "r²SCAN+rVV10": -0.197, "r²SCAN": -0.171, "PBEsol": -0.159, "LDA": -0.194, "one-shot HSE06": -0.186}, {"member": "monoclinic (P2₁/c), (001)", "note": "Its record lists doubts. With the dopants in the second layer, the O vacancy has ended at or partly at the top face, so the values there include its own segregation.", "r²SCAN+rVV10": -0.104, "r²SCAN": -0.016, "PBEsol": -0.104, "LDA": -0.276, "one-shot HSE06": 0.025}, {"member": "polar orthorhombic (Pca2₁), (001), with 2 × (OH⁻ added on the polarisation's positive face and H⁺ added on its negative one)", "note": "Its record lists doubts. With the dopants in the middle, the bonds of a face's layer change by 0.49 Å, though the film passes our mark, so the values that count from it include that rearrangement. Its top is the polarisation's negative face.", "r²SCAN+rVV10": -0.298, "r²SCAN": -0.273, "PBEsol": -0.281, "LDA": -0.34, "one-shot HSE06": -0.284}, {"member": "polar orthorhombic (Pca2₁), (100)", "note": "Its record lists doubts. With the dopants in the middle, the bonds of a face's layer change by 0.35 Å, though the film passes our mark, so the values that count from it include that rearrangement.", "r²SCAN+rVV10": 0.179, "r²SCAN": 0.229, "PBEsol": 0.149, "LDA": 0.005, "one-shot HSE06": 0.229}, {"member": "tetragonal (P4₂/nmc), (101)", "note": "The film leaves its phase with the dopants in the middle, so no value here counts from that. The undoped film may have such a lower form too, whether or not its own record has found one, so this doesn't show that the dopants cause it.", "r²SCAN+rVV10": -0.593, "r²SCAN": -0.615, "PBEsol": -0.562, "LDA": -0.531, "one-shot HSE06": -0.665}], "agreement": {"margin": 0.03, "all methods": {"on_each_member's_sign": {"agree": 3, "disagree": 0, "too_close_to_tell": 2}, "on_each_pair's_order": {"agree": 9, "disagree": 1}}, "r²SCAN against r²SCAN+rVV10": {"on_each_member's_sign": {"agree": 4, "disagree": 0, "too_close_to_tell": 1}, "on_each_pair's_order": {"agree": 10, "disagree": 0}, "mean_difference": 0.0334, "mean_absolute_difference_as_percent_of_the_mean_size": 15.4, "mean_absolute_difference_in_changes_between_members_as_percent_of_their_mean_size": 14.1}, "PBEsol against r²SCAN+rVV10": {"on_each_member's_sign": {"agree": 5, "disagree": 0}, "on_each_pair's_order": {"agree": 10, "disagree": 0}, "mean_difference": 0.0112, "mean_absolute_difference_as_percent_of_the_mean_size": 8.5, "mean_absolute_difference_in_changes_between_members_as_percent_of_their_mean_size": 9.6}, "LDA against r²SCAN+rVV10": {"on_each_member's_sign": {"agree": 4, "disagree": 0, "too_close_to_tell": 1}, "on_each_pair's_order": {"agree": 9, "disagree": 1}, "mean_difference": -0.0646, "mean_absolute_difference_as_percent_of_the_mean_size": 33.0, "mean_absolute_difference_in_changes_between_members_as_percent_of_their_mean_size": 37.2}, "one-shot HSE06 against r²SCAN+rVV10": {"on_each_member's_sign": {"agree": 4, "disagree": 0, "too_close_to_tell": 1}, "on_each_pair's_order": {"agree": 10, "disagree": 0}, "mean_difference": 0.0264, "mean_absolute_difference_as_percent_of_the_mean_size": 20.1, "mean_absolute_difference_in_changes_between_members_as_percent_of_their_mean_size": 25.4}}}, {"quantity": "the change in the top's vacuum level over the bottom's, with the dopants in the top layer, in eV", "methods_and_checks": [{"for": ["monoclinic (P2₁/c), (-111)", "monoclinic (P2₁/c), (001)", "polar orthorhombic (Pca2₁), (100)", "tetragonal (P4₂/nmc), (101)"], "about": "Single points, in VASP unless another code is named, on r²SCAN+rVV10 structures that the learned potential PET-MAD searched, at 0 K with static nuclei. One-shot HSE06 is HSE06's energy and levels on r²SCAN+rVV10's orbitals, without self-consistency. Each member is in the lowest form that was found to keep its phase and its dopants' depth, and their sites in those needn't be alike. It hasn't been checked against measurements. A search with twice the effort, from another seed, found a lower form, by over 0.05 eV a cell, in 3 of 35 of the dopants' depths that keep their phase. The largest gain was 1.05 eV a cell, or 70% of their mean solution energy. A doped film often has several nearly tied forms, and which is lowest can change the vacuum's step by 1 eV, or as much as its whole size."}, {"for": ["polar orthorhombic (Pca2₁), (001), with 2 × (OH⁻ added on the polarisation's positive face and H⁺ added on its negative one)"], "about": "Single points, in VASP unless another code is named, on r²SCAN+rVV10 structures that the learned potential PET-MAD searched, at 0 K with static nuclei. One-shot HSE06 is HSE06's energy and levels on r²SCAN+rVV10's orbitals, without self-consistency. Each member is in the lowest form that was found to keep its phase and its dopants' depth, and their sites in those needn't be alike. It hasn't been checked against measurements. A search with twice the effort, from another seed, found a lower form, by over 0.05 eV a cell, in 3 of 35 of the dopants' depths that keep their phase. The largest gain was 1.05 eV a cell, or 70% of their mean solution energy. With hydrogen on the faces, the levels depend on which of several nearly tied arrangements is lowest. In 33 of our first 94 watered films with several forms, those within 0.1 eV of each other differed by over 0.5 eV in the vacuum's step, and by up to 1.9 eV, or 30% of an ionisation energy. A doped film often has several nearly tied forms, and which is lowest can change the vacuum's step by 1 eV, or as much as its whole size."}], "members": [{"member": "monoclinic (P2₁/c), (-111)", "note": "Its record lists doubts. With the dopants in the second layer, the O vacancy has ended at or partly at the top face, so the values there include its own segregation.", "r²SCAN+rVV10": -0.89, "r²SCAN": -0.89, "PBEsol": -0.87, "LDA": -0.86}, {"member": "monoclinic (P2₁/c), (001)", "note": "Its record lists doubts. With the dopants in the second layer, the O vacancy has ended at or partly at the top face, so the values there include its own segregation. "}, {"member": "polar orthorhombic (Pca2₁), (001), with 2 × (OH⁻ added on the polarisation's positive face and H⁺ added on its negative one)", "note": "Its record lists doubts. With the dopants in the middle, the bonds of a face's layer change by 0.49 Å, though the film passes our mark, so the values that count from it include that rearrangement. Its top is the polarisation's negative face.", "r²SCAN+rVV10": 0.94, "r²SCAN": 0.94, "PBEsol": 0.91, "LDA": 0.93}, {"member": "polar orthorhombic (Pca2₁), (100)", "note": "Its record lists doubts. With the dopants in the middle, the bonds of a face's layer change by 0.35 Å, though the film passes our mark, so the values that count from it include that rearrangement.", "r²SCAN+rVV10": -0.71, "r²SCAN": -0.71, "PBEsol": -0.69, "LDA": -0.68}, {"member": "tetragonal (P4₂/nmc), (101)", "note": "The film leaves its phase with the dopants in the middle, so no value here counts from that. The undoped film may have such a lower form too, whether or not its own record has found one, so this doesn't show that the dopants cause it.", "r²SCAN+rVV10": -0.23, "r²SCAN": -0.23, "PBEsol": -0.26, "LDA": -0.26}]}]}